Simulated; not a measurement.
{"material": "amorphous SiO₂/largely crystalline HfO₂ with an oxide layer of 50% Pr and 50% Ti, at 3.6×10¹⁴ cations/cm²", "family": "thinner and thicker dipole layers between amorphous silica and largely crystalline hafnia", "design": {"dopant": "Pr", "codopant": "Ti", "share": 50, "cations": 4}, "added_cations_1e14_per_cm2": {"Pr": 1.81, "Ti": 1.81}, "method": "Learned potentials made this structure. NEP89 quenched the two films, and PET-MAD relaxed them, and then, with every mass set to 25 u, melted the middle of the stack at 5000 K, held it at 3200 K for 4.5 ps, cooled it to 1400 K in 9 ps and then to 100 K, and relaxed it. r²SCAN in our DFT code at 500 eV (PAW, Γ point, dipole correction) then relaxed it for up to 12 steps, towards 0.12 eV/Å. Atoms tagged 0 stayed where the potentials put them, and those tagged 2 moved as one body. The undoped stacks' and crystalline oxides' values were calculated beforehand in our DFT code, with the same PAW files. A threshold shift is the vacuum step of a blank, which is the same stack with a layer of HfO₂, less this stack's. The learned potential is poor for open 4f shells, so it melted La in place of Pr, and only the DFT relaxation tells the two apart. There Pr is trivalent, with its 4f electrons held in the core, so their levels are left out of the gap. The blank's layer has as many cations as this one. What HSE06 adds to the blank is taken from a blank with eight. No cell was tested for whether bonds still join the silica to the hafnia.", "check_against_measurements": "At this dose the method failed its check. With La, Al and Y, mean shifts from the blank were 0.165 V off, where predicting no shift gives 0.166, though the three came out in the measured order. From the stack with no layer, which wasn't the check's zero, they were 0.05 V off. The measured values were interpolated or scaled from other doses, and the other elements and quantities are unchecked at this one. No measured shift was compared for Pr. Measured with Ti alone, in other stacks: about +0.25 V for 1 nm of its oxide (Maeng et al., Applied Physics Letters 96, 082905, 2010).", "limits": "There is no silicon channel, gate metal or fixed charge, and the layer was put at the interface by hand. The potentials have no explicit long-range electrostatics. PET-MAD's energies favour large dipoles more than r²SCAN's do, so it probably exaggerates differences between layers. The slab's free faces can set its gap. The melt's height is fixed by an assumed volume for each oxide, which the added thickness mostly repeats.", "note": "This is one small glass. Its step scatters from glass to glass by 0.6 to 1.2 V, depending on the layer, so only the mean of many is a prediction. A state's shares are as our DFT code divides it among the atoms, and another division would give other shares.", "caution": "Some of these results are doubtful; see the notes after them.", "zero_of_the_shifts": "The blank only adds HfO₂ to HfO₂, which should shift nothing, yet its vacuum step lies 0.21 ± 0.05 V from that of the stack with no layer, for an unknown cause. So the zero of these shifts is unsure by about that much, and those from the blank were mostly more negative than the measured ones.", "threshold_shift_of_all_cells_V": {"mean": -0.266, "standard_error": 0.067, "cells": 128, "mean_from_the_stack_with_no_layer": -0.053}, "r2SCAN": {"vacuum_step_hafnia_less_silica_eV": -1.616, "slab_gap_eV": 3.506, "highest_filled_state_shares": {"Si": 0.02, "O": 0.96, "Hf": 0.01, "Pr": 0.01, "Ti": 0.0}, "lowest_empty_state_shares": {"Si": 0.02, "O": 0.2, "Hf": 0.01, "Pr": 0.0, "Ti": 0.76}, "threshold_shift_V": 0.215, "largest_force_left_eV_per_angstrom": 0.047, "dopants": {"Pr": {"effective_coordination_number": 4.43, "oxygen_bond_angstrom": 2.421, "share_of_its_oxygens_on_Si": 0.78, "share_of_its_oxygens_on_Hf": 0.44}, "Ti": {"effective_coordination_number": 3.82, "oxygen_bond_angstrom": 1.824, "share_of_its_oxygens_on_Si": 0.62, "share_of_its_oxygens_on_Hf": 0.25}}, "Si_O_Si_bridges": 41, "oxygens_on_one_Si": 14, "O_O_bonds": 0}, "structure_from_the_learned_potentials": {"cell_angstrom": [10.5, 10.5, 28.0], "elements": "Si O O Si Si Si Si O O Si Si O Si O O O O O O Si O O Si O O O O Si O Si O Si O O O O O O Si O O O Si O Si O Si Si O Si O Si Si O O Si O O O O O O O Si O Si O O O O O O O O O Hf Hf Hf O O O Hf O Hf O Hf O Hf Hf Hf O O O Hf O O Hf Hf O O Hf Hf O O O Hf O O Hf O O Hf O O O O O Hf Hf O O Hf O O Hf O O Hf Hf O O O O O O O O O O O Hf O O O Pr O O O Ti O O O O Ti Pr", "tags": "00011000001101010111011001100101111101110100111110001101111001001010101012121222221222212211211211212121112211121121212211221222211121121121112211111111111", "positions_angstrom": [[0.76, 0.581, 6.003], [4.452, 4.374, 8.169], [8.65, 3.185, 6.892], [4.225, 0.327, 15.277], [8.853, 4.786, 10.532], [4.683, 7.5, 6.703], [5.706, 1.906, 6.096], [0.191, 9.733, 6.71], [2.17, 0.05, 5.351], [8.631, 1.666, 6.303], [6.396, 6.584, 10.526], [4.891, 6.275, 10.103], [9.533, 9.768, 7.852], [8.699, 4.946, 15.461], [4.379, 6.017, 6.09], [9.04, 3.486, 11.52], [1.183, 1.844, 6.929], [2.387, 1.173, 11.876], [7.228, 5.174, 10.751], [5.798, 1.193, 12.969], [5.341, 3.475, 5.831], [5.638, 10.002, 9.442], [8.2, 3.057, 12.836], [3.704, 10.429, 7.606], [3.813, 7.754, 8.059], [6.271, 7.996, 11.381], [9.596, 6.113, 11.061], [9.352, 4.511, 7.496], [2.787, 3.875, 6.192], [1.324, 6.713, 14.489], [4.206, 8.718, 5.712], [8.998, 3.362, 15.612], [10.087, 9.947, 9.39], [9.221, 2.736, 14.111], [4.665, 2.254, 12.46], [5.584, 10.348, 12.091], [7.197, 1.58, 5.553], [7.877, 10.078, 10.803], [3.204, 4.342, 9.296], [7.278, 4.295, 13.292], [8.646, 0.603, 7.546], [3.435, 3.692, 10.78], [1.56, 3.396, 7.14], [2.054, 3.38, 8.685], [3.564, 7.126, 9.56], [3.796, 9.628, 14.346], [9.615, 7.162, 12.307], [3.556, 2.12, 11.237], [3.109, 8.189, 10.65], [7.62, 7.162, 7.851], [9.89, 1.242, 5.31], [4.726, 0.668, 8.636], [6.35, 9.576, 10.863], [10.201, 3.189, 16.727], [8.622, 8.436, 7.848], [9.501, 10.05, 10.921], [7.304, 7.149, 9.367], [4.031, 1.423, 9.861], [1.039, 8.156, 15.165], [9.582, 4.357, 9.092], [0.354, 4.46, 6.861], [9.867, 8.657, 11.724], [4.675, 0.869, 5.376], [4.265, 4.461, 6.545], [7.268, 1.767, 12.651], [3.661, 10.243, 5.981], [2.572, 5.835, 9.407], [8.454, 5.859, 7.267], [0.492, 6.837, 13.075], [5.608, 1.663, 7.713], [1.574, 3.344, 13.196], [6.298, 7.531, 6.964], [2.179, 6.785, 17.094], [6.59, 1.582, 22.688], [7.575, 1.667, 18.834], [5.152, 1.581, 21.162], [6.273, 1.567, 17.355], [10.408, 5.076, 21.158], [6.265, 10.33, 20.875], [9.035, 5.075, 22.626], [3.739, 6.836, 20.682], [10.402, 1.58, 21.159], [2.281, 3.541, 16.773], [5.15, 8.582, 21.168], [3.737, 10.334, 20.679], [7.738, 10.329, 22.26], [8.997, 3.321, 20.674], [3.474, 6.846, 18.616], [7.74, 6.829, 22.26], [7.741, 3.326, 22.258], [7.386, 6.996, 16.909], [1.049, 5.298, 15.232], [3.779, 8.586, 22.64], [0.994, 5.145, 17.323], [7.771, 2.759, 16.494], [8.99, 6.831, 20.675], [3.472, 10.325, 18.542], [8.95, 10.356, 18.534], [1.338, 8.581, 22.687], [10.156, 4.94, 18.965], [2.488, 6.831, 22.264], [8.913, 3.206, 18.592], [6.274, 3.329, 20.867], [10.097, 1.601, 19.052], [2.405, 1.586, 18.43], [3.552, 3.326, 18.485], [1.024, 3.328, 20.867], [6.596, 5.077, 22.688], [1.414, 1.37, 16.513], [7.402, 10.319, 17.078], [5.136, 3.374, 17.091], [2.49, 3.328, 22.261], [2.845, 6.59, 13.905], [4.897, 6.998, 17.194], [1.017, 6.83, 20.874], [4.929, 8.755, 19.011], [1.015, 10.332, 20.873], [8.766, 6.795, 18.517], [2.486, 10.332, 22.264], [9.031, 8.581, 22.63], [7.658, 8.551, 18.891], [6.282, 8.617, 17.486], [3.781, 1.581, 22.636], [3.746, 3.327, 20.678], [6.047, 5.306, 17.238], [6.266, 6.832, 20.876], [1.344, 5.078, 22.687], [10.402, 8.581, 21.16], [5.157, 5.078, 21.163], [10.176, 6.817, 17.162], [7.671, 4.926, 18.418], [10.144, 8.618, 18.965], [8.987, 10.331, 20.673], [2.4, 5.019, 18.838], [4.911, 1.515, 18.947], [6.591, 8.58, 22.69], [4.901, 5.125, 18.986], [5.628, 0.984, 14.586], [1.338, 1.584, 22.688], [2.352, 10.092, 16.795], [0.957, 8.558, 17.209], [4.884, 10.408, 16.802], [3.784, 5.08, 22.632], [9.031, 1.576, 22.633], [2.53, 8.793, 12.733], [5.859, 5.445, 15.177], [0.907, 1.004, 14.547], [2.363, 8.617, 18.817], [7.458, 5.712, 14.385], [8.315, 6.973, 13.274], [10.362, 10.414, 17.052], [3.285, 1.624, 15.477], [10.126, 0.759, 11.791], [0.874, 1.736, 12.93], [3.157, 4.175, 14.545]]}, "structure_after_r2SCAN": {"cell_angstrom": [10.5, 10.5, 28.0], "elements": "Si O O Si Si Si Si O O Si Si O Si O O O O O O Si O O Si O O O O Si O Si O Si O O O O O O Si O O O Si O Si O Si Si O Si O Si Si O O Si O O O O O O O Si O Si O O O O O O O O O Hf Hf Hf O O O Hf O Hf O Hf O Hf Hf Hf O O O Hf O O Hf Hf O O Hf Hf O O O Hf O O Hf O O Hf O O O O O Hf Hf O O Hf O O Hf O O Hf Hf O O O O O O O O O O O Hf O O O Pr O O O Ti O O O O Ti Pr", "tags": "00011000001101010111011001100101111101110100111110001101111001001010101012121222221222212211211211212121112211121121212211221222211121121121112211111111111", "positions_angstrom": [[0.76, 0.581, 6.003], [4.452, 4.374, 8.169], [8.65, 3.185, 6.892], [4.41, 0.385, 15.072], [8.888, 4.898, 10.48], [4.683, 7.5, 6.703], [5.706, 1.906, 6.096], [0.191, 9.733, 6.71], [2.17, 0.05, 5.351], [8.631, 1.666, 6.303], [6.384, 6.616, 10.534], [4.878, 6.292, 10.13], [9.533, 9.768, 7.852], [8.969, 5.04, 15.24], [4.379, 6.017, 6.09], [9.209, 3.634, 11.461], [1.183, 1.844, 6.929], [2.451, 1.153, 11.815], [7.262, 5.227, 10.767], [5.937, 1.293, 12.838], [5.341, 3.475, 5.831], [5.678, 10.011, 9.4], [8.344, 3.121, 12.708], [3.704, 10.429, 7.606], [3.813, 7.754, 8.059], [6.281, 8.036, 11.369], [9.62, 6.283, 10.86], [9.352, 4.511, 7.496], [2.787, 3.875, 6.192], [1.555, 6.71, 14.207], [4.206, 8.718, 5.712], [9.24, 3.456, 15.382], [10.162, 9.964, 9.345], [9.428, 2.75, 13.914], [4.729, 2.324, 12.422], [5.702, 10.456, 11.986], [7.197, 1.58, 5.553], [7.971, 10.007, 10.752], [3.197, 4.362, 9.282], [7.443, 4.331, 13.242], [8.646, 0.603, 7.546], [3.452, 3.718, 10.765], [1.56, 3.396, 7.14], [2.054, 3.38, 8.685], [3.553, 7.147, 9.568], [4.001, 9.725, 14.1], [9.765, 7.245, 12.158], [3.597, 2.153, 11.214], [3.096, 8.248, 10.613], [7.62, 7.162, 7.851], [9.89, 1.242, 5.31], [4.726, 0.668, 8.636], [6.416, 9.589, 10.805], [10.456, 3.244, 16.465], [8.622, 8.436, 7.848], [9.587, 10.102, 10.864], [7.27, 7.162, 9.353], [4.073, 1.452, 9.851], [1.308, 8.196, 14.84], [9.582, 4.357, 9.092], [0.354, 4.46, 6.861], [10.103, 8.776, 11.713], [4.675, 0.869, 5.376], [4.265, 4.461, 6.545], [7.386, 1.871, 12.441], [3.661, 10.243, 5.981], [2.565, 5.852, 9.398], [8.454, 5.859, 7.267], [0.628, 6.779, 12.86], [5.608, 1.663, 7.713], [1.731, 3.371, 13.057], [6.298, 7.531, 6.964], [2.443, 6.867, 16.816], [6.87, 1.663, 22.396], [7.84, 1.732, 18.532], [5.431, 1.662, 20.87], [6.519, 1.631, 17.051], [10.687, 5.157, 20.866], [6.544, 10.41, 20.583], [9.314, 5.156, 22.334], [4.018, 6.917, 20.39], [10.682, 1.661, 20.867], [2.537, 3.619, 16.527], [5.429, 8.663, 20.876], [4.016, 10.415, 20.387], [8.017, 10.41, 21.968], [9.276, 3.401, 20.382], [3.734, 6.928, 18.338], [8.02, 6.909, 21.968], [8.02, 3.406, 21.966], [7.649, 7.05, 16.592], [1.29, 5.33, 15.004], [4.058, 8.667, 22.348], [1.266, 5.227, 17.068], [7.998, 2.873, 16.246], [9.27, 6.911, 20.383], [3.73, 10.389, 18.276], [9.199, 10.432, 18.237], [1.618, 8.662, 22.395], [10.419, 5.028, 18.682], [2.767, 6.911, 21.972], [9.164, 3.275, 18.321], [6.553, 3.41, 20.574], [10.373, 1.687, 18.754], [2.672, 1.652, 18.178], [3.816, 3.396, 18.208], [1.303, 3.409, 20.575], [6.875, 5.157, 22.396], [1.647, 1.469, 16.294], [7.65, 10.392, 16.788], [5.378, 3.45, 16.812], [2.769, 3.409, 21.969], [3.056, 6.571, 13.625], [5.17, 7.064, 16.945], [1.296, 6.911, 20.582], [5.204, 8.832, 18.73], [1.294, 10.412, 20.581], [9.038, 6.869, 18.219], [2.765, 10.412, 21.972], [9.31, 8.661, 22.338], [7.926, 8.614, 18.584], [6.546, 8.68, 17.191], [4.06, 1.662, 22.344], [4.025, 3.408, 20.386], [6.304, 5.36, 17.0], [6.545, 6.912, 20.584], [1.623, 5.159, 22.395], [10.681, 8.662, 20.868], [5.436, 5.159, 20.871], [10.439, 6.902, 16.867], [7.936, 5.013, 18.166], [10.413, 8.691, 18.676], [9.266, 10.412, 20.381], [2.673, 5.102, 18.575], [5.183, 1.592, 18.66], [6.87, 8.66, 22.398], [5.168, 5.192, 18.717], [5.847, 1.084, 14.46], [1.617, 1.665, 22.396], [2.595, 10.17, 16.531], [1.222, 8.63, 16.923], [5.109, 10.453, 16.563], [4.063, 5.16, 22.34], [9.31, 1.656, 22.341], [2.465, 9.029, 12.629], [6.033, 5.529, 14.962], [1.081, 0.986, 14.363], [2.618, 8.686, 18.543], [7.659, 5.822, 14.242], [8.459, 7.086, 13.117], [10.606, 10.475, 16.785], [3.488, 1.697, 15.262], [10.163, 0.865, 11.674], [0.932, 1.824, 12.82], [3.412, 4.256, 14.295]]}, "notes_on_the_results": {"known_limit": "Where our DFT code holds a lanthanide's 4f shell in the core, it uses pslibrary's PAW files with an added f projector. That projector was set by agreement with VASP, so a repeat in VASP isn't wholly independent. "}, "run_times": ["melt and quench of 2 cells with the learned potential PET-MAD, 64 runs (155 atoms): 2,982 to 7,378 s each on 4 vCPUs (AMD EPYC, Intel Xeon).", "r²SCAN relaxation in our DFT code, 128 runs (155 atoms): 131 to 1,157 s each on 16 vCPUs (AMD EPYC, Intel Xeon).", "HSE06 single point in our DFT code, 4 runs (155 atoms): 582 to 663 s each on 16 vCPUs (AMD EPYC)."]}